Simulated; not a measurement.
{"material": "Hf0.5Zr0.5O2 with Ga on 6.25% of the cation sites and P on 6.25% of the cation sites, stress-free", "wanted": "its permittivity, stiffness and piezoelectric constants", "series": ["Hf0.5Zr0.5O2 with 2 Ga on cation sites and 2 X on cation sites, in a cell of 32 formula units, stress-free: the element X changes", "Hf0.5Zr0.5O2 with 2 X on cation sites and 2 P on cation sites, in a cell of 32 formula units, stress-free: the element X changes", "Hf0.5Zr0.5O2 with n Ga on cation sites and n P on cation sites, in a cell of 32 formula units, stress-free: the number n changes", "Fluorite oxides with 2 Ga on cation sites and 2 P on cation sites, in a cell of 32 formula units, stress-free: the host changes"], "method": "Plane-wave PAW DFT in our DFT code, at 0 K, in a neutral periodic cell of 32 formula units, Hf14Zr14Ga2P2O64, with a smooth cutoff centred at 570 eV (510 in HSE06). Structures were searched with the learned potential PET-MAD, and relaxed on the forces of r²SCAN+rVV10. The cations are in one fixed quasi-random arrangement. The search for the tetragonal phase leans against forms in which Hf and Zr lose their eighth bond, so such a form can lie lower. The cell's edges are relaxed and its angles held, but for the monoclinic one. Values in r²SCAN, PBEsol, LDA and HSE06 are each relaxed again in that functional, on its own lattice. Gaps are between the last filled and the first empty level on four k-points that include Γ, after a search for lower electronic states. Optical permittivities and Born charges are by perturbation theory, on k-points that our DFT code refines. The ions' harmonic response, the stiffness and the Berry phases are by finite differences on the k-point (¼, ¼, ¼), and in HSE06 on those four points.", "definitions": "Permittivities are relative and at fixed strain, stiffnesses are at fixed field, and piezoelectric constants are the proper ones. All are those of one domain, with no part from moving walls, hopping defects or a change of phase. Axes 1, 2 and 3 are x, y and z, which lie along or near each cell's a, b and c. In the polar phase a is the long axis, and c points along the polarisation as counted from the fluorite structure. The tetragonal phase has a cell like the fluorite's, and its fourfold axis is that of its largest shift, which is usually a. d33f is along c, with the plane across it clamped. A mean is a third of the trace. The effective polar frequency is that at which one vibration with all the Born charges' strength would give the ions' part of the permittivity. The shifts are means along axis 3, for a field or a strain along it, and linearity is tested only there. Coordinations are Hoppe's effective ones.", "known_errors": ["Mean errors of r²SCAN+rVV10 against measurements at room temperature, with marks that were set beforehand: monoclinic and polar fluorites' static permittivity, 17% on 4 values (mark 25%); bulk yttria-stabilised zirconia's static permittivity, 21% on 4 values (mark 20%) and 44% on 1 change with doping, which misses; doped tetragonal and cubic films' static permittivity, 41% on 6 values (mark 25%), which misses; yttria-stabilised zirconia's optical permittivity, 9% on 1 value (mark 10%).", "For HfO2 and its alloys alone, the sizes were off by these amounts: static permittivity −31 to +145% (8 values).", "For ZrO2 and its alloys alone, the sizes were off by these amounts: static permittivity −11 to +27% (6 values); optical permittivity +9% (1 value).", "Laboratories differ by up to about half on these permittivities. Stiffnesses, piezoelectric constants, strained films and uncompensated vacancies weren't checked against measurements.", "Against denser k-meshes, in one or two doped cells, the semilocal permittivities, stiffnesses and e33 moved by 0.2% at most, and the shears' e by under 2%, but the one k-point splits tetragonal HfO2's two equal principal values by up to 6%.", "In 16 polar cells VASP, along our DFT code's patterns of shifts, differed on average by 2.9% in the ions' part of ε33, 3.7% in e33 and 0.6% in C33.", "In 3 doped hafnias, the standard deviation between two or three quasi-random arrangements was 0 to 2% in the monoclinic phase's mean static permittivity, 1 to 5% in the polar one's, 18 to 39% in the tetragonal one's and 7 to 43% in e33.", "In 5 doped zirconias, the standard deviation between two or three quasi-random arrangements was 0 to 1% in the monoclinic phase's mean static permittivity, 1 to 10% in the polar one's, 2 to 7% in the tetragonal one's and 3 to 32% in e33."], "doubts": ["Some of these results are doubtful; see the notes after them."], "phases": {"polar orthorhombic (Pca2₁)": {"mean_static_permittivity": {"r²SCAN+rVV10": 24.0, "r²SCAN": 26.1, "PBEsol": 25.2, "LDA": 23.3, "HSE06": 23.5}, "static_permittivity_11_22_33": {"r²SCAN+rVV10": [19.7, 24.1, 28.2], "r²SCAN": [20.3, 25.5, 32.6], "PBEsol": [21.0, 25.6, 29.0], "LDA": [19.8, 24.1, 26.0], "HSE06": [19.6, 23.4, 27.6]}, "mean_optical_permittivity": {"r²SCAN+rVV10": 4.7, "r²SCAN": 4.67, "PBEsol": 5.12, "LDA": 5.13, "HSE06": 4.36}, "e33_C_per_m2": {"r²SCAN+rVV10": -0.78, "r²SCAN": -1.27, "PBEsol": -0.58, "LDA": -0.78, "HSE06": -0.83}, "e31_C_per_m2": {"r²SCAN+rVV10": -1.55, "r²SCAN": -2.75, "PBEsol": -1.35, "LDA": -0.85, "HSE06": -2.27}, "e32_C_per_m2": {"r²SCAN+rVV10": -1.51, "r²SCAN": -2.15, "PBEsol": -1.36, "LDA": -1.14, "HSE06": -1.48}, "e15_C_per_m2": {"r²SCAN+rVV10": -0.16, "r²SCAN": -0.4, "PBEsol": -0.12, "LDA": -0.01, "HSE06": -0.36}, "e24_C_per_m2": {"r²SCAN+rVV10": 0.63, "r²SCAN": 0.44, "PBEsol": 0.71, "LDA": 0.78, "HSE06": 0.48}, "d33_pm_per_V": {"r²SCAN+rVV10": 0.3, "r²SCAN": -0.3, "PBEsol": 0.7, "LDA": -0.9, "HSE06": 0.7}, "d31_pm_per_V": {"r²SCAN+rVV10": -4.0, "r²SCAN": -10.9, "PBEsol": -3.6, "LDA": -1.2, "HSE06": -8.5}, "d32_pm_per_V": {"r²SCAN+rVV10": -3.3, "r²SCAN": -4.7, "PBEsol": -3.4, "LDA": -2.6, "HSE06": -2.4}, "d15_pm_per_V": {"r²SCAN+rVV10": -2.2, "r²SCAN": -9.3, "PBEsol": -1.8, "LDA": 0.0, "HSE06": -6.7}, "d24_pm_per_V": {"r²SCAN+rVV10": 8.4, "r²SCAN": 5.0, "PBEsol": 10.3, "LDA": 10.7, "HSE06": 6.1}, "d33f_pm_per_V": {"r²SCAN+rVV10": -2.3, "r²SCAN": -4.15, "PBEsol": -1.8, "LDA": -2.32, "HSE06": -2.43}, "C11_C22_C33_GPa": {"r²SCAN+rVV10": [304, 329, 338], "r²SCAN": [254, 310, 327], "PBEsol": [293, 313, 321], "LDA": [329, 336, 343], "HSE06": [246, 322, 334]}, "C23_C13_C12_GPa": {"r²SCAN+rVV10": [134, 111, 118], "r²SCAN": [120, 88, 88], "PBEsol": [128, 109, 114], "LDA": [137, 124, 133], "HSE06": [125, 86, 90]}, "C44_C55_C66_GPa": {"r²SCAN+rVV10": [78, 70, 86], "r²SCAN": [76, 54, 71], "PBEsol": [71, 66, 81], "LDA": [76, 74, 90], "HSE06": [79, 54, 81]}, "Hill_bulk_and_shear_moduli_GPa": {"r²SCAN+rVV10": [188, 86], "r²SCAN": [161, 76], "PBEsol": [181, 81], "LDA": [199, 88], "HSE06": [164, 80]}, "gap_eV": {"r²SCAN+rVV10": 4.3, "r²SCAN": 4.27, "PBEsol": 3.79, "LDA": 3.79, "HSE06": 5.45}, "lattice_constants_A": {"r²SCAN+rVV10": [5.266, 5.016, 5.079], "r²SCAN": [5.289, 5.031, 5.093], "PBEsol": [5.259, 5.012, 5.073], "LDA": [5.209, 4.972, 5.03], "HSE06": [5.287, 5.029, 5.089]}, "what_explains_them_in_r²SCAN+rVV10": {"volume_per_cation_site_A3": 33.54, "density_g_per_cm3": 7.739, "by_element": {"Ga": {"coordination": 4.6, "bond_A": 1.931, "bader_charge_e": 1.99, "mean_born_charge_e": 3.36, "shift_against_O_pm_per_MV_per_cm": 0.59, "shift_against_O_pm_per_percent_of_strain": -1.19}, "Hf": {"coordination": 6.4, "bond_A": 2.117, "bader_charge_e": 2.73, "mean_born_charge_e": 5.21, "shift_against_O_pm_per_MV_per_cm": 1.04, "shift_against_O_pm_per_percent_of_strain": -0.58}, "Zr": {"coordination": 6.4, "bond_A": 2.133, "bader_charge_e": 2.69, "mean_born_charge_e": 5.28, "shift_against_O_pm_per_MV_per_cm": 1.27, "shift_against_O_pm_per_percent_of_strain": -0.56}, "P": {"coordination": 4.0, "bond_A": 1.561, "bader_charge_e": 3.85, "mean_born_charge_e": 4.09, "shift_against_O_pm_per_MV_per_cm": -0.44, "shift_against_O_pm_per_percent_of_strain": -1.41}, "O": {"coordination": 2.9, "bond_A": 2.038, "bader_charge_e": -1.37, "mean_born_charge_e": -2.53}}, "largest_shear_stress_that_the_held_shape_leaves_GPa": 1.2, "anions'_mean_polar_shift_A": 0.203, "effective_polar_frequency_per_cm": 293, "ions'_part_of_the_permittivity_33": {"linear": 23.6, "between fields of ±1 MV/cm": 23.8}, "with_the_ions_clamped": {"e33_C_per_m2": 0.47, "C33_GPa": 426}, "ions'_part_of_e33_C_per_m2": {"linear": -1.25, "between strains of ±0.5%": -1.25}}}, "tetragonal (P4₂/nmc)": {"mean_static_permittivity": {"r²SCAN+rVV10": 29.1, "r²SCAN": 29.0, "PBEsol": 31.1, "LDA": 31.8, "HSE06": 28.1}, "static_permittivity's_principal_values": {"r²SCAN+rVV10": [19.8, 30.7, 36.7], "r²SCAN": [20.2, 31.2, 35.7], "PBEsol": [20.9, 32.6, 39.8], "LDA": [20.0, 31.7, 43.8], "HSE06": [20.2, 29.8, 34.4]}, "mean_optical_permittivity": {"r²SCAN+rVV10": 4.71, "r²SCAN": 4.69, "PBEsol": 5.12, "LDA": 5.13, "HSE06": 4.39}, "Hill_bulk_and_shear_moduli_GPa": {"r²SCAN+rVV10": [201, 54]}, "gap_eV": {"r²SCAN+rVV10": 4.61, "r²SCAN": 4.63, "PBEsol": 4.09, "LDA": 4.08, "HSE06": 5.83}, "lattice_constants_A": {"r²SCAN+rVV10": [5.2, 5.071, 5.042], "r²SCAN": [5.219, 5.083, 5.054], "PBEsol": [5.19, 5.069, 5.039], "LDA": [5.136, 5.028, 4.998], "HSE06": [5.208, 5.078, 5.048]}, "share_of_Hf_and_Zr_with_eight_bonds_of_those_that_vacancies_allow": {"r²SCAN+rVV10": 0.43, "r²SCAN": 0.43, "PBEsol": 0.43, "LDA": 0.5, "HSE06": 0.43}, "what_explains_them_in_r²SCAN+rVV10": {"volume_per_cation_site_A3": 33.24, "density_g_per_cm3": 7.808, "by_element": {"Ga": {"coordination": 4.9, "bond_A": 1.934, "bader_charge_e": 2.01, "mean_born_charge_e": 3.34, "shift_against_O_pm_per_MV_per_cm": 1.09}, "Hf": {"coordination": 6.3, "bond_A": 2.117, "bader_charge_e": 2.73, "mean_born_charge_e": 5.23, "shift_against_O_pm_per_MV_per_cm": 1.53}, "Zr": {"coordination": 6.6, "bond_A": 2.143, "bader_charge_e": 2.7, "mean_born_charge_e": 5.33, "shift_against_O_pm_per_MV_per_cm": 1.37}, "P": {"coordination": 4.0, "bond_A": 1.56, "bader_charge_e": 3.87, "mean_born_charge_e": 4.1, "shift_against_O_pm_per_MV_per_cm": -0.54}, "O": {"coordination": 3.0, "bond_A": 2.043, "bader_charge_e": -1.37, "mean_born_charge_e": -2.54}}, "largest_shear_stress_that_the_held_shape_leaves_GPa": 0.6, "anions'_mean_tetragonal_shift_along_a_b_c_A": [0.32, 0.07, 0.01], "effective_polar_frequency_per_cm": 262, "ions'_part_of_the_permittivity_33": {"linear": 30.9, "between fields of ±1 MV/cm": 31.2}}}, "monoclinic (P2₁/c)": {"mean_static_permittivity": {"r²SCAN+rVV10": 19.9, "r²SCAN": 20.2, "PBEsol": 19.9, "LDA": 18.6, "HSE06": 19.7}, "static_permittivity's_principal_values": {"r²SCAN+rVV10": [16.0, 20.5, 23.2], "r²SCAN": [16.4, 20.8, 23.3], "PBEsol": [16.8, 20.5, 22.3], "LDA": [15.9, 19.2, 20.7], "HSE06": [16.0, 20.2, 22.7]}, "mean_optical_permittivity": {"r²SCAN+rVV10": 4.54, "r²SCAN": 4.52, "PBEsol": 4.93, "LDA": 4.94, "HSE06": 4.23}, "Hill_bulk_and_shear_moduli_GPa": {"r²SCAN+rVV10": [194, 71]}, "gap_eV": {"r²SCAN+rVV10": 4.16, "r²SCAN": 4.17, "PBEsol": 3.66, "LDA": 3.63, "HSE06": 5.36}, "lattice_constants_A": {"r²SCAN+rVV10": [5.347, 5.143, 5.089], "r²SCAN": [5.364, 5.158, 5.1], "PBEsol": [5.333, 5.14, 5.101], "LDA": [5.281, 5.095, 5.065], "HSE06": [5.358, 5.158, 5.092]}, "what_explains_them_in_r²SCAN+rVV10": {"angles_deg": [90.0, 90.0, 98.2], "volume_per_cation_site_A3": 34.63, "density_g_per_cm3": 7.495, "by_element": {"Ga": {"coordination": 4.9, "bond_A": 1.954, "bader_charge_e": 2.02, "mean_born_charge_e": 3.54, "shift_against_O_pm_per_MV_per_cm": 0.84}, "Hf": {"coordination": 6.4, "bond_A": 2.115, "bader_charge_e": 2.73, "mean_born_charge_e": 5.18, "shift_against_O_pm_per_MV_per_cm": 0.68}, "Zr": {"coordination": 6.3, "bond_A": 2.124, "bader_charge_e": 2.68, "mean_born_charge_e": 5.21, "shift_against_O_pm_per_MV_per_cm": 0.67}, "P": {"coordination": 4.0, "bond_A": 1.552, "bader_charge_e": 3.86, "mean_born_charge_e": 4.04, "shift_against_O_pm_per_MV_per_cm": -0.01}, "O": {"coordination": 2.9, "bond_A": 2.036, "bader_charge_e": -1.37, "mean_born_charge_e": -2.51}}, "largest_shear_stress_that_the_held_shape_leaves_GPa": 1.2, "effective_polar_frequency_per_cm": 323, "ions'_part_of_the_permittivity_33": {"linear": 15.8, "between fields of ±1 MV/cm": 15.9}}}}, "changes": {"from": "Hf0.5Zr0.5O2, stress-free", "the polar phase's mean static permittivity": {"r²SCAN+rVV10": 1.1, "r²SCAN": 2.5, "PBEsol": 1.0, "LDA": 0.6, "HSE06": 0.8, "methods_agree_on_the_sign": "yes"}, "the polar phase's e33, in C/m²": {"r²SCAN+rVV10": 0.74, "r²SCAN": 0.1, "PBEsol": 0.86, "LDA": 0.83, "HSE06": 0.52, "methods_agree_on_the_sign": "yes"}, "the polar phase's d33 with its plane clamped, in pm/V": {"r²SCAN+rVV10": 1.58, "r²SCAN": -0.67, "PBEsol": 2.02, "LDA": 1.84, "HSE06": 0.89, "methods_agree_on_the_sign": "no"}, "the tetragonal phase's mean static permittivity": {"r²SCAN+rVV10": -31.1, "r²SCAN": -48.3, "PBEsol": -32.3, "LDA": -14.4, "HSE06": -34.8, "methods_agree_on_the_sign": "yes"}, "the monoclinic phase's mean static permittivity": {"r²SCAN+rVV10": 1.4, "r²SCAN": 1.4, "PBEsol": 0.5, "LDA": 0.1, "HSE06": 1.6, "methods_agree_on_the_sign": "too close to tell"}}, "r²SCAN+rVV10_structure_of_the_polar_phase": {"cell_A": [[10.532, 0.0, 0.0], [0.0, 10.032, 0.0], [0.0, 0.0, 10.157]], "fractional_positions": {"Ga": "0.9720 0.9994 0.9873; 0.4962 0.5142 0.4515", "Hf": "0.9784 0.9972 0.5046; 0.0167 0.7629 0.2562; 0.9948 0.4907 0.5035; 0.0109 0.2554 0.7515; 0.7286 0.7716 0.4893; 0.7409 0.2827 0.5188; 0.4905 0.7299 0.7294; 0.5217 0.7683 0.2467; 0.4927 0.4799 0.0297; 0.5116 0.2563 0.7691; 0.2629 0.9898 0.2516; 0.2287 0.7452 0.0098; 0.2346 0.7639 0.5116; 0.2217 0.2334 0.9996", "Zr": "0.0119 0.7631 0.7548; 0.9878 0.4881 0.9966; 0.0211 0.2529 0.2530; 0.7587 0.9872 0.7488; 0.7742 0.9956 0.2399; 0.7339 0.7552 0.9996; 0.7722 0.4923 0.2596; 0.7423 0.2678 0.9990; 0.4829 0.9714 0.9888; 0.4891 0.0053 0.5077; 0.2610 0.9884 0.7553; 0.2715 0.4830 0.7737; 0.2609 0.4956 0.2620; 0.2395 0.2681 0.5138", "P": "0.7666 0.5450 0.7131; 0.5236 0.2003 0.2246", "O": "0.8549 0.8406 0.8646; 0.8784 0.8542 0.6177; 0.8656 0.8588 0.3696; 0.8945 0.8646 0.1194; 0.8955 0.5635 0.7904; 0.8085 0.5961 0.5729; 0.9342 0.5965 0.3357; 0.8278 0.5962 0.0606; 0.8806 0.3315 0.8859; 0.9019 0.3514 0.6151; 0.8689 0.3502 0.3764; 0.9015 0.3665 0.1322; 0.9309 0.0768 0.8134; 0.8105 0.0952 0.5696; 0.9252 0.0943 0.3284; 0.8169 0.0942 0.0702; 0.6017 0.8663 0.8644; 0.6274 0.8943 0.6176; 0.6201 0.9118 0.3699; 0.6379 0.8947 0.1184; 0.6783 0.6433 0.7849; 0.5571 0.6600 0.5471; 0.6887 0.6737 0.3116; 0.5722 0.6586 0.0688; 0.5979 0.3732 0.9012; 0.6899 0.4165 0.6817; 0.6424 0.4254 0.4126; 0.6574 0.4054 0.1278; 0.6738 0.1423 0.8379; 0.5723 0.1814 0.5823; 0.6544 0.1889 0.2988; 0.5599 0.1448 0.0861; 0.3502 0.8428 0.8718; 0.3849 0.8711 0.6254; 0.3697 0.8661 0.3773; 0.3897 0.8466 0.1208; 0.4338 0.5816 0.8487; 0.3216 0.6296 0.6310; 0.4390 0.5971 0.2971; 0.3171 0.5731 0.0791; 0.3628 0.3471 0.9183; 0.3748 0.3469 0.6626; 0.3526 0.4082 0.4227; 0.4422 0.3254 0.1937; 0.4268 0.0867 0.8265; 0.3222 0.0949 0.5713; 0.4403 0.1027 0.3074; 0.3175 0.0781 0.0717; 0.1037 0.8904 0.8950; 0.1289 0.8916 0.6377; 0.1134 0.8981 0.3864; 0.1513 0.8686 0.1452; 0.1442 0.6390 0.8504; 0.0671 0.6610 0.5804; 0.1857 0.6570 0.3453; 0.0744 0.6375 0.1013; 0.1152 0.3827 0.8795; 0.1375 0.4015 0.6324; 0.1133 0.3913 0.3793; 0.1548 0.3708 0.1321; 0.1770 0.1545 0.8200; 0.0709 0.1558 0.5741; 0.1909 0.1592 0.3270; 0.0636 0.1337 0.0784"}}, "notes_on_the_results": {"doubts": ["The methods disagree widely on the polar phase's e33, in C/m²: from -1.27 to -0.58.", "In every method the tetragonal cell has distorted with the cell's own period, and only 43 to 50% of the Hf and Zr that could have eight bonds keep them. That can halve its permittivity."]}, "run_times": ["one phase's search with PET-MAD, and its r²SCAN+rVV10 relaxations in our DFT code, 6 runs (96 atoms): 125 to 675 s each on 8 vCPUs (AMD EPYC, Intel Xeon).", "r²SCAN+rVV10 relaxations and responses to fields and strains, for 3 phases, in our DFT code (96 atoms): 3,753 s on 16 vCPUs (AMD EPYC).", "the phases relaxed again in r²SCAN, in our DFT code, with steps from PET-MAD (96 atoms): 465 s on 8 vCPUs (Intel Xeon).", "r²SCAN relaxations and responses to fields and strains, for 3 phases, in our DFT code (96 atoms): 2,607 s on 16 vCPUs (Intel Xeon).", "the phases relaxed again in PBEsol, in our DFT code, with steps from PET-MAD (96 atoms): 194 s on 8 vCPUs (Intel Xeon).", "PBEsol relaxations and responses to fields and strains, for 3 phases, in our DFT code (96 atoms): 1,744 s on 16 vCPUs (AMD EPYC 9755).", "the phases relaxed again in LDA, in our DFT code, with steps from PET-MAD (96 atoms): 179 s on 8 vCPUs (Intel Xeon).", "LDA relaxations and responses to fields and strains, for 3 phases, in our DFT code (96 atoms): 1,127 s on 16 vCPUs (AMD EPYC).", "HSE06 relaxations and responses to fields and strains, for 3 phases, in our DFT code (96 atoms): 477 s on one H100."]}